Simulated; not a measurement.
{"title": "Co-reactant's ligand exchange, on amorphous InGaZnO₄ with 6.9 OH per nm²: first SnMe₄ binds at O–H and loses Me as CH₄; and in this step H₂O replaces the grafted group's Me with OH, releasing CH₄", "sort": "co-reactant's ligand exchange", "process": "Steps of this sort occur in a co-reactant's half-cycle of atomic layer deposition. These molecules and this surface are one of many combinations that were calculated for comparison, and need not be a working process.", "equation": "O–SnMe₃* + H₂O → O–SnMe₂(OH)* + CH₄", "notation": "A star marks what is bound to the surface. The atoms before a grafted atom count the surface's hydrogens that its ligands have taken, and it may be bonded to more. Me is methyl.", "surface": "amorphous InGaZnO₄ with 6.9 OH per nm², carrying the product of O–H* + SnMe₄ → O–SnMe₃* + CH₄. Its Sn atom is bonded to one O of the face's own", "molecules": ["SnMe₄, tetramethyltin", "H₂O, water", "CH₄, methane"], "series": [{"series": "on several surfaces: first SnMe₄ binds at X–H and loses Me as CH₄; and in this step H₂O replaces the grafted group's Me with OH, releasing CH₄", "what_changes": "the surface", "here": "amorphous InGaZnO₄ with 6.9 OH per nm²"}, {"series": "on amorphous InGaZnO₄ with 6.9 OH per nm²: first SnL₄ binds at O–H and loses L as HL; and in this step H₂O replaces the grafted group's L with OH, releasing HL", "what_changes": "the ligand L", "here": "Me"}], "method": {"slab": "The slab was cut from a glass that the learned potential PET-MAD-S 1.6 quenched from the melt, and that r²SCAN+rVV10 relaxed to zero stress. Its lower part is held, and carries three split water molecules. That potential placed the water, and annealed the slab, and r²SCAN+rVV10 then chose among several forms. This is one patch of 1.2 nm² of one glass, whose sites differ from each other and from other patches'. For this record DFT relaxed all but the 49 held atoms of the slab's 117 (Ga₁₂In₁₂SnZn₁₂C₃H₂₂O₅₅), in a periodic cell of 10.83 by 10.76 Å at 88° (1.16 nm²) that is 27.5 Å high.", "dft": "Plane-wave PAW DFT in our DFT code, with a cutoff of 540 eV (around which the plane waves fade out), the Γ point alone, Gaussian smearing of 0.01 eV and a dipole correction. Each gas is one molecule in a box, at the same cutoff. Structures were converged on r²SCAN+rVV10's own forces, to 0.03 eV/Å unless a doubt says otherwise, by our optimiser, in which a learned potential only chooses the next point. Each energy is then a single point with a search for lower electronic states, magnetic ones included. The values in HSE06-D3(BJ), rev-vdW-DF2, RPBE and ωB97M-V are such single points on r²SCAN+rVV10's structures, and not those methods' own minima or saddles. RPBE has no dispersion term, so can put a state that dispersion binds, as it does a large adsorbed molecule, far too high.", "search": "Paths were searched with the potential PET-MAD (PET-MAD-S 1.6, learned from r²SCAN without spin), with D3(BJ) added. From 8 choices of reacting atoms it relaxed 213 poses with the bonds half made, tried to climb from 32 of them to saddles, and drove the bonds from 20 other starts, and found 45 paths, repeats included. The choices were of these sorts: at the grafted Sn, with the molecule's hydrogen going straight to the Me; at the grafted Sn, with the molecule's proton passed on by an OH bonded to one Ga; at the grafted Sn, with the molecule's proton passed on by an OH bonded to two Zn; at the grafted Sn, with the molecule's proton passed on by an OH bonded to one Ga and one In; at the grafted Sn, with the molecule's proton passed on by an OH bonded to one In and one Zn. A second learned potential made 170 further searches for saddles and relaxed 200 poses of the adsorbed gas. 10 of the lowest paths were then tried in DFT. The record gives one that runs downhill from the gas if there is one, and otherwise the lowest, preferring those without side reactions. Each saddle has a negative curvature in DFT, and was followed down on both sides. A lower path, or another reaction altogether, may exist. Any barrier between the gas and the path's start wasn't searched for in DFT.", "zero_point_terms": "They are harmonic, from the vibrations of 17 atoms at and around the reacting bonds, with all the others held. Each is for r²SCAN+rVV10's own states, and needn't suit a method whose value is between others.", "warnings": "The optimiser's points go through the program's interface for dynamics, which can warn of a trajectory's energy whenever the search jumps to an unrelated structure. A real change of electronic state at a given structure shows against its single point, and is then listed as a doubt."}, "known_errors": ["This sort of step missed our check against measurements. Against 4 measured apparent activation energies, of silanes with silica's OH and of water with Al–CH₃, with zero-point terms added, r²SCAN+rVV10 was off by 0.27 eV on average (31% of their mean size), and too low in 2. On the same structures the error was 0.26 eV (30%) in HSE06-D3(BJ), 0.28 eV (33%) in rev-vdW-DF2, 0.48 eV (56%) in RPBE. Of 5 differences over 0.3 eV between those cases, r²SCAN+rVV10 had the right sign in 3, and was off by 0.45 eV (55%) on average. One reference was measured in supercritical CO₂, and one is our slope through two measured rates. No barrier of a metal precursor, or on a nitride, was checked. As a rough test of energies, one molecule's ligand exchanges in r²SCAN+rVV10 released this share of a whole cycle's measured heat, which includes the film's condensation: 72% for Al₂O₃.", "In 97 random steps of this kind, searched with one potential, a second search with twice the tries found a path more than 0.1 eV lower, or one with no barrier, in 16, where barriers averaged 0.9 eV. Three slower ones hadn't ended, and neither search can find a mechanism that wasn't among its routes.", "On our structures, mostly of non-metals, VASP's single points repeated 133 of r²SCAN+rVV10's barriers to 0.008 eV on average (1% of their mean size), and 159 reaction energies to 0.012 eV (1%). A finer k-mesh moved such values by under 0.01 eV on average (under 1%), and by 0.17 eV at most.", "Energies are electronic ones, extrapolated to no smearing, with no zero-point, thermal or entropy terms and no spin–orbit coupling. They hold for this slab and coverage, and the slab's size wasn't varied for this case."], "doubts": ["Some of these results are doubtful; see the notes after them."], "reacting_bonds": {"site_and_mechanism": "at the grafted Sn, with the molecule's hydrogen going straight to the Me", "bonds_to_form": ["H119–C114", "Sn105–O118"], "bonds_to_break": ["O118–H119", "Sn105–C114"]}, "outcome": "One saddle was found on the path.", "values": [{"quantity": "barrier", "definition": "The energy of the saddle less that of the adsorbed complex. The path itself starts 0.06 eV above the latter, and no barrier between those two was calculated.", "eV": {"r²SCAN+rVV10": 1.64, "HSE06-D3(BJ)": 1.61, "rev-vdW-DF2": 1.39, "RPBE": 0.83, "ωB97M-V": 1.84}, "agreement": "The slab's 4 methods with dispersion span 0.45 eV, or 27% of r²SCAN+rVV10's value.", "zero_point_term_to_add_eV": {"r²SCAN+rVV10": -0.14}}, {"quantity": "saddle's energy from the gas", "definition": "The energy of the saddle less that of the reactants apart. It's negative where the saddle lies below the gas's level.", "eV": {"r²SCAN+rVV10": 0.78, "HSE06-D3(BJ)": 0.92, "rev-vdW-DF2": 0.74, "RPBE": 0.96, "ωB97M-V": 1.05}, "agreement": "The slab's 4 methods with dispersion agree on the sign, and span 0.31 eV, or 40% of r²SCAN+rVV10's value. RPBE, without dispersion, has the same sign as r²SCAN+rVV10.", "zero_point_term_to_add_eV": {"r²SCAN+rVV10": -0.03}}, {"quantity": "reverse barrier", "definition": "The energy of the saddle less that of the path's end.", "eV": {"r²SCAN+rVV10": 1.84, "HSE06-D3(BJ)": 1.84, "rev-vdW-DF2": 1.73, "RPBE": 1.73, "ωB97M-V": 2.0}, "agreement": "The slab's 4 methods with dispersion span 0.27 eV, or 15% of r²SCAN+rVV10's value.", "zero_point_term_to_add_eV": {"r²SCAN+rVV10": -0.11}}, {"quantity": "largest rise", "definition": "Each method's own largest rise from one state to a later one, between the reactants and the products, among the states that it calculated. In r²SCAN+rVV10 it's from the adsorbed complex to the saddle.", "eV": {"r²SCAN+rVV10": 1.64, "HSE06-D3(BJ)": 1.61, "rev-vdW-DF2": 1.39, "RPBE": 0.96, "ωB97M-V": 1.84}, "agreement": "The slab's 4 methods with dispersion span 0.45 eV, or 27% of r²SCAN+rVV10's value.", "zero_point_term_to_add_eV": {"r²SCAN+rVV10": -0.14}}, {"quantity": "adsorption energy", "definition": "The energy of the adsorbed complex less that of the reactants apart. It's negative where the gas binds, before it reacts. Only places near the reacting sites were searched.", "eV": {"r²SCAN+rVV10": -0.86, "HSE06-D3(BJ)": -0.69, "rev-vdW-DF2": -0.65, "RPBE": 0.13, "ωB97M-V": -0.79}, "agreement": "The slab's 4 methods with dispersion agree on the sign, and span 0.21 eV, or 24% of r²SCAN+rVV10's value. RPBE, without dispersion, has the opposite sign to r²SCAN+rVV10.", "zero_point_term_to_add_eV": {"r²SCAN+rVV10": 0.1}}, {"quantity": "reaction energy", "definition": "The energy of the products apart less that of the reactants apart. It's negative where the step releases energy. The surface after was relaxed from this path's end, and may not be in its lowest form.", "eV": {"r²SCAN+rVV10": -0.93, "HSE06-D3(BJ)": -0.8, "rev-vdW-DF2": -0.9, "RPBE": -0.88, "ωB97M-V": -0.82}, "agreement": "The slab's 4 methods with dispersion agree on the sign, and span 0.13 eV, or 14% of r²SCAN+rVV10's value. RPBE, without dispersion, has the same sign as r²SCAN+rVV10.", "zero_point_term_to_add_eV": {"r²SCAN+rVV10": 0.05}}, {"quantity": "reaction energy before anything leaves", "definition": "The energy of the path's end less that of the reactants apart.", "eV": {"r²SCAN+rVV10": -1.06, "HSE06-D3(BJ)": -0.92, "rev-vdW-DF2": -1.0, "RPBE": -0.77, "ωB97M-V": -0.95}, "agreement": "The slab's 4 methods with dispersion agree on the sign, and span 0.14 eV, or 13% of r²SCAN+rVV10's value. RPBE, without dispersion, has the same sign as r²SCAN+rVV10.", "zero_point_term_to_add_eV": {"r²SCAN+rVV10": 0.08}}, {"quantity": "desorption energy of what leaves", "definition": "The energy of the products apart less that of the path's end. It includes the surface's relaxation afterwards, and no barrier to it was searched for.", "eV": {"r²SCAN+rVV10": 0.13, "HSE06-D3(BJ)": 0.12, "rev-vdW-DF2": 0.1, "RPBE": -0.1, "ωB97M-V": 0.13}, "agreement": "The slab's 4 methods with dispersion agree on the sign, and span 0.03 eV, or 23% of r²SCAN+rVV10's value. RPBE, without dispersion, has the opposite sign to r²SCAN+rVV10.", "zero_point_term_to_add_eV": {"r²SCAN+rVV10": -0.04}}], "rate_constants": {"about": "log₁₀ of rates in s⁻¹ over one saddle at one site, by harmonic transition-state theory. Each takes its method's energies, and r²SCAN+rVV10's quantum vibrations of the atoms that the zero-point terms cover, with those under 50 cm⁻¹ raised to that. The spread is that of the methods with dispersion. It isn't the whole error, since tunnelling, other paths, anharmonic motion and the other atoms' entropy are left out. None is given where a barrier is too low for the theory, or from a molecule that the method binds by under 3kT. They haven't been checked against measurements, and aren't rates of growth or etching.", "tables": [{"of": "From the gas over the saddle. It's for a free site and an ideal gas at 1 Torr, and holds while adsorbed molecules mostly desorb again. None is given where they would mostly fill the site.", "rates": [{"celsius": 100, "log10_per_second": {"r²SCAN+rVV10": -8.0, "HSE06-D3(BJ)": -9.8, "rev-vdW-DF2": -7.4, "RPBE": -10.3, "ωB97M-V": -11.6}, "spread_in_decades": 4.2}, {"celsius": 200, "log10_per_second": {"r²SCAN+rVV10": -5.9, "HSE06-D3(BJ)": -7.4, "rev-vdW-DF2": -5.5, "RPBE": -7.8, "ωB97M-V": -8.8}, "spread_in_decades": 3.3}, {"celsius": 300, "log10_per_second": {"r²SCAN+rVV10": -4.6, "HSE06-D3(BJ)": -5.8, "rev-vdW-DF2": -4.2, "RPBE": -6.1, "ωB97M-V": -7.0}, "spread_in_decades": 2.8}, {"celsius": 400, "log10_per_second": {"r²SCAN+rVV10": -3.6, "HSE06-D3(BJ)": -4.6, "rev-vdW-DF2": -3.3, "RPBE": -4.9, "ωB97M-V": -5.6}, "spread_in_decades": 2.3}]}, {"of": "From the adsorbed complex over the saddle. The molecule can desorb instead, so this doesn't rank gases by how readily they react.", "rates": [{"celsius": 100, "log10_per_second": {"r²SCAN+rVV10": -8.0, "HSE06-D3(BJ)": -7.6, "rev-vdW-DF2": -4.6, "RPBE": null, "ωB97M-V": -10.7}, "spread_in_decades": 6.1}, {"celsius": 200, "log10_per_second": {"r²SCAN+rVV10": -3.7, "HSE06-D3(BJ)": -3.4, "rev-vdW-DF2": -1.0, "RPBE": null, "ωB97M-V": -5.8}, "spread_in_decades": 4.8}, {"celsius": 300, "log10_per_second": {"r²SCAN+rVV10": -0.9, "HSE06-D3(BJ)": -0.6, "rev-vdW-DF2": 1.3, "RPBE": null, "ωB97M-V": -2.7}, "spread_in_decades": 4.0}, {"celsius": 400, "log10_per_second": {"r²SCAN+rVV10": 1.1, "HSE06-D3(BJ)": 1.3, "rev-vdW-DF2": 2.9, "RPBE": null, "ωB97M-V": -0.4}, "spread_in_decades": 3.3}]}]}, "notes": ["A separate search over sites and conformers found no product of this equation alone that lies more than 0.05 eV below this path's."], "states": {"about": "All of these are r²SCAN+rVV10's, unless a key names another method. An atom's number is its place in the cell, and a bonded neighbour is any atom within about 1.3 times the sum of the covalent radii, which at a saddle can be a mere contact. Energies count from the surface before the step, with any arriving gas far away. An imaginary wavenumber is from DFT's curvature along a direction that the optimiser's model gave, so its size is a lower limit. Stiff vibrations are the harmonic ones above 1300 cm⁻¹, of the atoms around the reacting bonds alone. A slab's gap and edges are those of the whole thin slab at its k-points, surface states and underside included, so they aren't the material's own. Where a molecule has no bound empty level, its LUMO is a state of its box. The dipole is the whole cell's, and is positive where its positive end is on top.", "in_order": [{"state": "the surface before the step", "is": "a minimum", "lengths_Å": {"Sn105–C114": 2.15}, "bonded_neighbours_Å": {"Sn105": "O76 2.05, C106 2.13, C110 2.14, C114 2.15", "C114": "H117 1.09, H116 1.09, H115 1.09, Sn105 2.15"}, "bader_charges_e": {"Sn105": 1.78, "C114": -0.41}, "gap_eV": {"r²SCAN+rVV10": 1.91, "HSE06-D3(BJ)": 3.05}, "band_edges_from_the_vacuum_eV": {"r²SCAN+rVV10": {"highest_filled": -5.5, "lowest_empty": -3.59}, "HSE06-D3(BJ)": {"highest_filled": -6.31, "lowest_empty": -3.26}}, "dipole_e_Å": -0.09}, {"state": "the arriving gas", "is": "a molecule of H₂O", "lengths_Å": {"O118–H119": 0.96}, "stiff_vibrations_per_cm": [1642, 3811, 3913], "bonded_neighbours_Å": {"O118": "H119 0.96, H120 0.96", "H119": "O118 0.96"}, "bader_charges_e": {"O118": -1.13, "H119": 0.57}, "homo_lumo_gap_eV": {"r²SCAN+rVV10": 7.22, "HSE06-D3(BJ)": 7.97}}, {"state": "the adsorbed complex", "is": "a minimum off the path, the lowest that was found with the gas whole, which may lie at another site", "energy_eV": -0.86, "lengths_Å": {"O118–H119": 0.97, "H120–O54": 1.77, "H119–O100": 2.01}, "bonded_neighbours_Å": {"O54": "Ga65 1.86, Ga51 1.93, In59 2.17", "O100": "H101 0.96, In63 2.13, Zn75 2.26", "O118": "H119 0.97, H120 0.99", "H119": "O118 0.97", "H120": "O118 0.99"}, "bader_charges_e": {"O54": -1.33, "O100": -1.26, "O118": -1.26, "H119": 0.6, "H120": 0.62, "sum over the atoms from the gas": -0.04}, "gap_eV": {"r²SCAN+rVV10": 2.03, "HSE06-D3(BJ)": 3.18}, "dipole_e_Å": -0.15}, {"state": "the path's start", "is": "a minimum", "energy_eV": -0.8, "lengths_Å": {"H119–C114": 4.19, "Sn105–O118": 4.84, "O118–H119": 0.96, "Sn105–C114": 2.15}}, {"state": "the saddle", "is": "a saddle", "energy_eV": 0.78, "lengths_Å": {"H119–C114": 1.46, "Sn105–O118": 2.15, "O118–H119": 1.18, "Sn105–C114": 2.5}, "angles_deg": {"O118–H119–C114": 162, "Sn105–C114–H119": 58, "H119–O118–Sn105": 73, "C114–Sn105–O118": 68}, "imaginary_wavenumber_per_cm": 1238, "bonded_neighbours_Å": {"Sn105": "O76 2.10, O118 2.15, H119 2.12, C110 2.13, C106 2.13, C114 2.50", "C114": "H117 1.09, H116 1.09, H115 1.10, Sn105 2.50", "O118": "H120 1.00, H119 1.18, Sn105 2.15", "H119": "O118 1.18, Sn105 2.12"}, "bader_charges_e": {"Sn105": 1.95, "C114": -0.45, "O118": -1.27, "H119": 0.49}, "gap_eV": {"r²SCAN+rVV10": 1.99, "HSE06-D3(BJ)": 2.96}, "dipole_e_Å": -0.25}, {"state": "the path's end", "is": "a minimum", "energy_eV": -1.06, "lengths_Å": {"H119–C114": 1.09, "Sn105–O118": 1.98, "O118–H119": 3.06, "Sn105–C114": 3.76}, "bonded_neighbours_Å": {"Sn105": "O118 1.98, O76 2.03, C110 2.12, C106 2.13", "C114": "H115 1.09, H117 1.09, H119 1.09, H116 1.09", "O118": "H120 0.98, Sn105 1.98", "H119": "C114 1.09"}, "bader_charges_e": {"Sn105": 1.97, "C114": 0.0, "O118": -1.27, "H119": 0.02}, "gap_eV": {"r²SCAN+rVV10": 2.02, "HSE06-D3(BJ)": 3.16}, "dipole_e_Å": -0.14}, {"state": "the surface after the step", "is": "a minimum", "lengths_Å": {"Sn105–O118": 1.98}, "bonded_neighbours_Å": {"Sn105": "O118 1.98, O76 2.03, C110 2.12, C106 2.13", "O118": "H120 0.98, Sn105 1.98"}, "bader_charges_e": {"Sn105": 1.97, "O118": -1.27}, "gap_eV": {"r²SCAN+rVV10": 2.02, "HSE06-D3(BJ)": 3.16}, "band_edges_from_the_vacuum_eV": {"r²SCAN+rVV10": {"highest_filled": -5.69, "lowest_empty": -3.67}, "HSE06-D3(BJ)": {"highest_filled": -6.51, "lowest_empty": -3.35}}, "dipole_e_Å": -0.13}, {"state": "the leaving gas", "is": "a molecule of CH₄", "lengths_Å": {"H119–C114": 1.09}, "bonded_neighbours_Å": {"C114": "H119 1.09, H115 1.09, H117 1.09, H116 1.09", "H119": "C114 1.09"}, "bader_charges_e": {"C114": 0.02, "H119": -0.01}, "homo_lumo_gap_eV": {"r²SCAN+rVV10": 9.74, "HSE06-D3(BJ)": 10.18}}]}, "structures": {"about": "Positions in Å of the reacting groups and the atoms that hold them, with the vacuum along +z. The slab is periodic in its plane, so two bonded atoms may be printed a cell apart. The minima and saddles are r²SCAN+rVV10's.", "the path's start": "O76 3.71 3.20 16.32; Sn105 4.39 4.00 18.09; C106 4.01 6.08 17.75; C110 6.34 3.15 18.25; C114 3.09 3.10 19.54; H115 2.61 2.22 19.10; H116 3.67 2.79 20.41; H117 2.32 3.81 19.85; O118 3.47 -0.75 18.01; H119 3.32 -1.03 18.91; H120 2.74 -0.10 17.80", "the saddle": "O76 3.79 3.12 16.36; Sn105 4.73 2.84 18.21; C106 3.92 4.67 18.96; C110 6.80 2.38 17.97; C114 4.41 1.85 20.49; H115 4.48 0.87 20.98; H116 5.31 2.39 20.81; H117 3.54 2.37 20.91; O118 3.97 0.83 18.13; H119 4.09 1.12 19.27; H120 3.02 0.71 17.84", "the path's end": "O76 3.75 3.10 16.35; Sn105 4.58 2.23 17.99; C106 3.26 2.92 19.51; C110 6.69 2.48 18.06; C114 5.78 -0.17 20.61; H115 6.08 -0.87 21.39; H116 6.04 0.84 20.92; H117 4.71 -0.24 20.44; O118 4.18 0.33 17.61; H119 6.29 -0.44 19.68; H120 3.20 0.27 17.53"}, "notes_on_the_results": {"doubts": ["Another proposed path, which might be lower, came to nothing in DFT. It reacted in another way first."]}, "run_times": ["search for the lowest product with the learned potential PET-MAD and D3(BJ), 2 runs (120 to 122 atoms): 524 to 660 s each on 16 vCPUs (AMD EPYC).", "first guesses at the step's saddles with the learned potential PET-MAD and D3(BJ), 2 runs (120 to 122 atoms): 381 to 519 s each on 16 vCPUs (AMD EPYC).", "relaxations with a learned potential, and not DFT, 3 runs (115 to 120 atoms): 28 to 48 s each on one shared H100.", "checks of the proposed structures with the learned potential PET-MAD and D3(BJ), 3 runs (120 to 122 atoms): 53 to 644 s each on 8 vCPUs (AMD EPYC, Intel Xeon).", "r²SCAN+rVV10 relaxation in our DFT code, with the learned potential PET-MAD choosing the steps, 15 runs (105 to 120 atoms): 43 to 198 s each on 16 vCPUs (AMD EPYC, Intel Xeon).", "r²SCAN+rVV10 single point in our DFT code, with a search for lower electronic states, 18 runs (105 to 120 atoms): 53 to 266 s each on 16 vCPUs (AMD EPYC, Intel Xeon).", "r²SCAN+rVV10 relaxation of a molecule in our DFT code, with the learned potential PET-MAD choosing the steps, 4 runs (3 to 17 atoms): 12 to 26 s each on 8 vCPUs (AMD EPYC).", "r²SCAN+rVV10 single point of a molecule in our DFT code, with a search for lower electronic states, 4 runs (3 to 17 atoms): 15 to 26 s each on 8 vCPUs (AMD EPYC).", "search for the step's paths with the learned potential PET-MAD and D3(BJ) (120 atoms): 5,751 s on 16 vCPUs (AMD EPYC).", "searches for saddles and their ends with a learned potential, and not DFT, 3 runs (120 atoms): 31 to 393 s each on one shared H100.", "turning groups about their bonds, with no energies: 3 s on 4 vCPUs (Intel Xeon).", "r²SCAN+rVV10 search for saddles and their ends in our DFT code, with the learned potential PET-MAD choosing the steps (120 atoms): 10,755 s on 16 vCPUs (Intel Xeon).", "rev-vdW-DF2 single point of a molecule in our DFT code, with a search for lower electronic states, 2 runs (3 to 5 atoms): 10 to 11 s each on 8 vCPUs (AMD EPYC).", "RPBE single point of a molecule in our DFT code, with a search for lower electronic states, 2 runs (3 to 5 atoms): 6 to 9 s each on 8 vCPUs (AMD EPYC).", "HSE06-D3(BJ) single point of a molecule in our DFT code, with a search for lower electronic states, 2 runs (3 to 5 atoms): 12 to 15 s each on 8 vCPUs (AMD EPYC).", "ωB97M-V single point of a molecule in our DFT code, with a search for lower electronic states, 2 runs (3 to 5 atoms): 34 to 40 s each on 8 vCPUs (AMD EPYC).", "rev-vdW-DF2 single point in our DFT code, with a search for lower electronic states (117 atoms): 45 s on 16 vCPUs (AMD EPYC).", "RPBE single point in our DFT code, with a search for lower electronic states (117 atoms): 38 s on 16 vCPUs (AMD EPYC).", "HSE06-D3(BJ) single point in our DFT code, with a search for lower electronic states (117 atoms): 17 s on one H100.", "ωB97M-V single point in our DFT code, with a search for lower electronic states (117 atoms): 26 s on one H100.", "rev-vdW-DF2 single points on 4 structures in our DFT code, with a search for lower electronic states (120 atoms): 240 s on 16 vCPUs (AMD EPYC).", "RPBE single points on 4 structures in our DFT code, with a search for lower electronic states (120 atoms): 175 s on 16 vCPUs (Intel Xeon).", "HSE06-D3(BJ) single points on 4 structures in our DFT code, with a search for lower electronic states (120 atoms): 64 s on one H100.", "ωB97M-V single points on 4 structures in our DFT code, with a search for lower electronic states (120 atoms): 168 s on one H100.", "r²SCAN+rVV10 force constants by finite differences in our DFT code, 5 runs (115 to 120 atoms): 525 to 1,001 s each on 16 vCPUs (AMD EPYC).", "r²SCAN+rVV10 force constants by finite differences in our DFT code, 2 runs (3 to 5 atoms): 35 to 64 s each on 8 vCPUs (AMD EPYC)."]}